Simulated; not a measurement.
{"formula": "CsKCd2P2", "space_group": "P-3m1", "property": "spin–orbit splittings at the band edges", "method": {"name": "r²SCAN with spin–orbit coupling", "program": "dft", "known_error": "In our tests on 11 semiconductors with no atom heavier than tellurium, r²SCAN's split-off energies were typically 5% under the measured ones (in Carrier and Wei, arXiv:cond-mat/0403409), while its gaps are usually too narrow, and its spin splittings have had only one test against measurement (Sakano et al., arXiv:1205.3005)."}, "notes": ["The bands, and so the gap, were made self-consistent with spin–orbit coupling, with no atom moved.", "The crystal has an inversion, which with time reversal keeps every level twofold, so no band's spins are split."], "caution": "The crystal's structure or ground state is in some doubt; see the notes after the results.", "values": {"r²SCAN_gap_without_the_coupling_eV": 0.78, "r²SCAN_gap_with_the_coupling_eV": 0.76, "valence_top_at": "Γ", "conduction_bottom_at": "Γ", "valence_spin_splitting_meV": 0, "valence_spin_splitting_coefficient_α_eV_Å": 0, "conduction_spin_splitting_meV": 0, "conduction_spin_splitting_coefficient_α_eV_Å": 0}, "structure": {"cell": {"a": 4.398, "c": 10.568}, "sites": [["Cs", "1a", 0, 0, 0], ["K", "1b", 0, 0, 0.5], ["Cd", "2d", "1/3", "2/3", 0.2716], ["P", "2d", "1/3", "2/3", 0.731]], "relaxed_in": "r²SCAN+rVV10", "starting_structure": "a calculated one from the Alexandria database"}, "ground_state": {"method": "r²SCAN+rVV10", "program": "dft", "energy_above_hull_meV_per_atom": 21, "magnetic_order": "none"}, "notes_on_the_results": {"notes": ["Without the coupling, neither edge is a threefold level that lies clear of the other bands, so no split-off energy is given.", "The remaining notes are on the crystal's structure and ground state.", "At its size, the gap in r²SCAN+rVV10 is typically 20 to 40% too narrow, by our tests, and can be under half the real one."]}, "run_times": {"this_property": ["r²SCAN single point, 2 runs (6 atoms): 6 s (81 k-points) and 7 s (243 k-points) on 4 vCPUs (Intel Xeon).", "r²SCAN single point with band energies, 2 runs (6 atoms, 144 k-points): 7 s (bands at 3 k-points) and 14 s (bands at 69 k-points) on 4 vCPUs (Intel Xeon).", "r²SCAN+SOC single point with band energies (6 atoms, 72 k-points, with a search for the band edges over many further k-points): 18 s on 16 vCPUs (Intel Xeon).", "Together these used 7.1 vCPU-minutes."]}}